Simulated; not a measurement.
{"formula": "BaYZn3GaO7", "space_group": "P6_3mc", "property": "infrared spectrum", "method": {"name": "r²SCAN, from the harmonic vibrations at Γ and the Born charges", "program": "dft", "known_error": "In our tests of r²SCAN on 200 measured infrared and Raman lines of 41 crystals, half of the frequencies were within 1.6% and nine in ten within 7%, soft ones worst, but no intensity was compared with a measurement."}, "notes": ["By symmetry, the optical modes are 13E2, seen in Raman spectra alone; 9A1 + 12E1, seen in both Raman and infrared spectra; and 3A2 + 10B1 + 3B2, seen in neither.", "Only a few kinds of bond are examined in naming a mode's motion, so it may also stretch others.", "The lines are at their harmonic, transverse frequencies, and a negative one is imaginary. Stability away from Γ wasn't calculated. Intensities are areas, averaged over directions and for a mole of the formula as it's written. A relative one has the largest as 100, and is null where symmetry forbids the line. Brackets give the direction of the field that is absorbed. Only the main shares of the kinetic energy are given.", "The remaining notes are on the crystal's structure and ground state.", "The gap in r²SCAN is typically 20 to 30% too narrow, by our tests."], "caution": "Some of these results are doubtful; see the notes after them.", "structure": {"cell": {"a": 6.336, "c": 10.304}, "sites": [["Ba", "2b", "1/3", "2/3", 0], ["Y", "2b", "1/3", "2/3", 0.3488], ["Zn", "6c", 0.1708, 0.8292, 0.6643], ["Ga", "2a", 0, 0, 0.4137], ["O", "2a", 0, 0, 0.2326], ["O", "6c", 0.1588, 0.8412, 0.4719], ["O", "6c", 0.4929, 0.5071, 0.2144]], "relaxed_in": "r²SCAN", "starting_structure": "a calculated one from the Materials Project"}, "values": {"infrared_active_lines": 21, "strongest_line_cm-1": null, "as_calculated_for_the_unstable_structure": {"strongest_line_cm-1": 448, "its_intensity_km_per_mol": 1330, "total_intensity_km_per_mol": 7764, "highest_polar_longitudinal_frequency_cm-1": 680, "lines": [{"frequency_cm-1": -63, "symmetry": "B2", "relative_intensity": null, "raman_active": false, "kinetic_energy": "O 85%"}, {"frequency_cm-1": 22, "symmetry": "E2", "relative_intensity": null, "raman_active": true, "kinetic_energy": "Ba 67%, O 18%"}, {"frequency_cm-1": 29, "symmetry": "A2", "relative_intensity": null, "raman_active": false, "kinetic_energy": "O 94%"}, {"frequency_cm-1": 37, "symmetry": "E1 (⊥ c)", "relative_intensity": 16, "raman_active": true, "kinetic_energy": "Ba 49%, O 38%"}, {"frequency_cm-1": 71, "symmetry": "E2", "relative_intensity": null, "raman_active": true, "kinetic_energy": "Zn 32%, O 27%, Ba 27%"}, {"frequency_cm-1": 72, "symmetry": "B1", "relative_intensity": null, "raman_active": false, "kinetic_energy": "Ba 84%"}, {"frequency_cm-1": 80, "symmetry": "E1 (⊥ c)", "relative_intensity": 6, "raman_active": true, "kinetic_energy": "O 61%, Ba 24%"}, {"frequency_cm-1": 88, "symmetry": "A1 (∥ c)", "relative_intensity": 11, "raman_active": true, "kinetic_energy": "Ba 73%"}, {"frequency_cm-1": 89, "symmetry": "E2", "relative_intensity": null, "raman_active": true, "kinetic_energy": "Ga 38%, O 28%, Zn 21%"}, {"frequency_cm-1": 109, "symmetry": "E2", "relative_intensity": null, "raman_active": true, "kinetic_energy": "Zn 72%, O 17%"}, {"frequency_cm-1": 116, "symmetry": "A2", "relative_intensity": null, "raman_active": false, "kinetic_energy": "Zn 79%, O 21%"}, {"frequency_cm-1": 119, "symmetry": "E1 (⊥ c)", "relative_intensity": 2, "raman_active": true, "kinetic_energy": "Zn 58%, Y 24%, O 17%"}, {"frequency_cm-1": 127, "symmetry": "B2", "relative_intensity": null, "raman_active": false, "kinetic_energy": "Zn 70%, O 30%"}, {"frequency_cm-1": 137, "symmetry": "B1", "relative_intensity": null, "raman_active": false, "kinetic_energy": "Ga 38%, Zn 31%"}, {"frequency_cm-1": 145, "symmetry": "E1 (⊥ c)", "relative_intensity": 3, "raman_active": true, "kinetic_energy": "Zn 83%"}, {"frequency_cm-1": 155, "symmetry": "E2", "relative_intensity": null, "raman_active": true, "kinetic_energy": "Zn 48%, O 47%"}, {"frequency_cm-1": 176, "symmetry": "B1", "relative_intensity": null, "raman_active": false, "kinetic_energy": "Zn 86%"}, {"frequency_cm-1": 177, "symmetry": "A1 (∥ c)", "relative_intensity": 1, "raman_active": true, "kinetic_energy": "Y 41%, Ga 31%"}, {"frequency_cm-1": 186, "symmetry": "E2", "relative_intensity": null, "raman_active": true, "kinetic_energy": "O 53%, Zn 27%"}, {"frequency_cm-1": 204, "symmetry": "B1", "relative_intensity": null, "raman_active": false, "kinetic_energy": "Y 55%, Ga 20%, O 15%"}, {"frequency_cm-1": 209, "symmetry": "E1 (⊥ c)", "relative_intensity": 3, "raman_active": true, "kinetic_energy": "Zn 43%, Ga 30%, O 25%"}, {"frequency_cm-1": 230, "symmetry": "E1 (⊥ c)", "relative_intensity": 80, "raman_active": true, "kinetic_energy": "Y 45%, O 40%"}, {"frequency_cm-1": 232, "symmetry": "A1 (∥ c)", "relative_intensity": 56, "raman_active": true, "kinetic_energy": "O 68%, Zn 26%"}, {"frequency_cm-1": 246, "symmetry": "A1 (∥ c)", "relative_intensity": 13, "raman_active": true, "kinetic_energy": "Zn 68%, Y 23%"}, {"frequency_cm-1": 262, "symmetry": "E2", "relative_intensity": null, "raman_active": true, "kinetic_energy": "Zn 43%, Y 40%"}, {"frequency_cm-1": 269, "symmetry": "A1 (∥ c)", "relative_intensity": 0, "raman_active": true, "kinetic_energy": "Zn 46%, Ga 35%"}, {"frequency_cm-1": 275, "symmetry": "B1", "relative_intensity": null, "raman_active": false, "kinetic_energy": "Zn 67%, Ga 24%"}, {"frequency_cm-1": 277, "symmetry": "E2", "relative_intensity": null, "raman_active": true, "kinetic_energy": "O 50%, Ga 35%"}, {"frequency_cm-1": 281, "symmetry": "E1 (⊥ c)", "relative_intensity": 10, "raman_active": true, "kinetic_energy": "O 39%, Zn 25%, Ga 24%"}, {"frequency_cm-1": 324, "symmetry": "B1", "relative_intensity": null, "raman_active": false, "kinetic_energy": "O 83%"}, {"frequency_cm-1": 416, "symmetry": "E2", "relative_intensity": null, "raman_active": true, "kinetic_energy": "O 89%", "motion": "stretches Zn–O"}, {"frequency_cm-1": 426, "symmetry": "E1 (⊥ c)", "relative_intensity": 95, "raman_active": true, "kinetic_energy": "O 88%", "motion": "stretches Zn–O"}, {"frequency_cm-1": 448, "symmetry": "E2", "relative_intensity": null, "raman_active": true, "kinetic_energy": "O 90%", "motion": "stretches Zn–O"}, {"frequency_cm-1": 448, "symmetry": "A1 (∥ c)", "relative_intensity": 100, "raman_active": true, "kinetic_energy": "O 88%", "motion": "stretches Zn–O"}, {"frequency_cm-1": 451, "symmetry": "E1 (⊥ c)", "relative_intensity": 51, "raman_active": true, "kinetic_energy": "O 92%", "motion": "stretches Zn–O"}, {"frequency_cm-1": 502, "symmetry": "E2", "relative_intensity": null, "raman_active": true, "kinetic_energy": "O 88%", "motion": "stretches Zn–O"}, {"frequency_cm-1": 506, "symmetry": "E1 (⊥ c)", "relative_intensity": 50, "raman_active": true, "kinetic_energy": "O 89%", "motion": "stretches Zn–O"}, {"frequency_cm-1": 520, "symmetry": "A2", "relative_intensity": null, "raman_active": false, "kinetic_energy": "O 85%, Zn 15%", "motion": "stretches Zn–O"}, {"frequency_cm-1": 520, "symmetry": "B2", "relative_intensity": null, "raman_active": false, "kinetic_energy": "O 85%, Zn 15%", "motion": "stretches Zn–O"}, {"frequency_cm-1": 539, "symmetry": "B1", "relative_intensity": null, "raman_active": false, "kinetic_energy": "O 93%", "motion": "stretches Zn–O"}, {"frequency_cm-1": 565, "symmetry": "E2", "relative_intensity": null, "raman_active": true, "kinetic_energy": "O 93%", "motion": "stretches Zn–O"}, {"frequency_cm-1": 574, "symmetry": "E1 (⊥ c)", "relative_intensity": 30, "raman_active": true, "kinetic_energy": "O 97%", "motion": "stretches Zn–O"}, {"frequency_cm-1": 580, "symmetry": "A1 (∥ c)", "relative_intensity": 2, "raman_active": true, "kinetic_energy": "O 92%", "motion": "stretches Ga–O"}, {"frequency_cm-1": 585, "symmetry": "B1", "relative_intensity": null, "raman_active": false, "kinetic_energy": "O 88%", "motion": "stretches Zn–O"}, {"frequency_cm-1": 611, "symmetry": "E1 (⊥ c)", "relative_intensity": 44, "raman_active": true, "kinetic_energy": "O 87%", "motion": "stretches Ga–O"}, {"frequency_cm-1": 619, "symmetry": "E2", "relative_intensity": null, "raman_active": true, "kinetic_energy": "O 91%", "motion": "stretches Ga–O"}, {"frequency_cm-1": 620, "symmetry": "A1 (∥ c)", "relative_intensity": 8, "raman_active": true, "kinetic_energy": "O 98%", "motion": "stretches Zn–O"}, {"frequency_cm-1": 648, "symmetry": "B1", "relative_intensity": null, "raman_active": false, "kinetic_energy": "O 90%", "motion": "stretches Ga–O and Zn–O"}, {"frequency_cm-1": 676, "symmetry": "A1 (∥ c)", "relative_intensity": 2, "raman_active": true, "kinetic_energy": "O 98%", "motion": "stretches Ga–O"}, {"frequency_cm-1": 685, "symmetry": "B1", "relative_intensity": null, "raman_active": false, "kinetic_energy": "O 98%", "motion": "stretches Ga–O"}]}}, "ground_state": {"method": "r²SCAN", "program": "dft", "energy_above_hull_meV_per_atom": 0, "magnetic_order": "none"}, "notes_on_the_results": {"notes": ["The second strongest line, at 426 cm⁻¹, is 95% as strong as the strongest, so a small error could make them change places. No line or strength counts as a value, since the structure is unstable.", "The Born charges, as means over directions and each element's atoms, are 2.70 for Ba, 3.89 for Y, 2.00 for Zn, 2.71 for Ga and −2.19 for O. A line's dipole needn't follow from the mean Born charges, since their principal values run from −2.66 to −1.69 for O.", "An imaginary frequency means that in r²SCAN the crystal would distort along that vibration. Moving the atoms along the vibration at 63i cm⁻¹ would lower the space group to P31c."]}, "run_times": {"this_property": ["r²SCAN DFPT Γ-point phonons, permittivity and Born charges with their ground state (26 atoms, 75 k-points, further k-points of its own for the field's response): 2.0 min on 16 vCPUs (AMD EPYC)."]}}